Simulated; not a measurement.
{"formula": "Y2ZrCo2", "space_group": "Immm", "property": "orbital make-up of the electronic states", "method": {"name": "r²SCAN, with Löwdin's projections of the states", "program": "our DFT code", "known_error": "In our tests on 61 crystals, our DFT code and VASP agreed within 0.05 eV on a centre and 1 point on a share nine times in ten, but another choice of orbitals often changes a share by 10 to 60% of itself, and typically moves a centre by 0.1 eV, or by 0.3 for an early metal's d and 0.7 for a metal's p."}, "notes": ["Our DFT code projects the states on free atoms' orbitals, made orthogonal by Löwdin's method, and our own script averages over energy, so counts and shares are approximate.", "A shell's centre is the mean energy of the middle 80% of its filled states, over all its element's atoms, and its marks are the means around their 10% and 90% points. Its count includes its share of the bonds, so a formally empty shell has one too.", "Energies are from the Fermi level, and states are counted down to −12 eV, or −17 for Y 4d and Zr 4d. A shell may have gaps between its marks, so its centre is a mean and needn't be a level. Weight in a distant band can pull a mark far out, and the centre too.", "Densities of states are of both spins, and are converged to about 5%, except beside narrow peaks and in dips. Those at the Fermi level are averaged over about 0.1 eV, so beside a steep edge they take in its tail.", "The rest of the states lies in shells that aren't named, such as most elements' outer s, or in no orbital, as between the atoms. Most metals' empty p shells aren't projected on, so their neighbours' counts and shares take in part of that weight.", "The d shell of Y is wide enough to take in part of the neighbours' states, so its weight in the filled states and at the Fermi level can be too high.", "The remaining notes are on the crystal's structure and ground state.", "r²SCAN puts the magnetic metals Cr, Fe and Co too low in energy beside many of their compounds, so one that has been made can seem unstable, most of all where that element is among its competing phases.", "r²SCAN can give a metal moments that are too large, or that the real one lacks, and can choose the wrong order."], "caution": "The crystal's structure or ground state is in some doubt; see the notes after the results.", "values": {"filled_shells": {"Y 4d": {"electrons_per_atom": 2.1, "centre_eV": -1.76, "lower_mark_eV": -3.3, "upper_mark_eV": -0.3}, "Zr 4d": {"electrons_per_atom": 3.2, "centre_eV": -1.67, "lower_mark_eV": -3.1, "upper_mark_eV": -0.4}, "Co 3d": {"electrons_per_atom": 7.9, "centre_eV": -1.83, "lower_mark_eV": -2.9, "upper_mark_eV": -0.8}}, "states_at_the_fermi_level_per_eV_per_atom": 0.84, "mean_states_per_eV_per_atom_in_ranges_from_the_fermi_level": {"−1.5 to 0 eV": 1.24, "−0.3 to 0 eV": 0.83, "0 to 0.3 eV": 0.79, "0 to 1.5 eV": 1.07}, "shares_at_the_fermi_level_percent": {"Co 3d": 34, "Y 4d": 29, "Zr 4d": 22, "the rest": 15}, "states_at_the_fermi_level_per_eV_per_atom_of_its_element": {"Y 4d": 0.61, "Zr 4d": 0.91, "Co 3d": 0.71}}, "structure": {"cell": {"a": 3.765, "b": 5.783, "c": 9.509}, "sites": [["Y", "4i", 0, 0, 0.3005], ["Zr", "2b", 0, 0.5, 0.5], ["Co", "4g", 0, 0.3031, 0]], "relaxed_in": "r²SCAN", "starting_structure": "a calculated one from the Alexandria database"}, "ground_state": {"method": "r²SCAN", "program": "our DFT code", "energy_above_hull_meV_per_atom": 101, "magnetic_order": "antiferromagnetic"}, "notes_on_the_results": {"notes": ["Within 1.5 eV of the Fermi level the density of states, per eV and atom and averaged over about 0.1 eV, is highest (2.21) at the lower end of that range. Within 1.5 eV of the Fermi level it is lowest (0.63) at −0.45 eV.", "The remaining notes are on the crystal's structure and ground state.", "In its magnetic order, a distortion strains the crystal by up to 0.3% and shifts atoms by up to 0.02 Å, which is averaged out in the structure that is given."]}, "run_times": {"this_property": ["Our DFT code, r²SCAN single point with density of states, 2 runs (10 atoms, 10×10×10 k-mesh, 19×19×19 k-mesh for the density of states, spin-polarised): 8.4 to 8.7 min each on 16 vCPUs (AMD EPYC)."]}}